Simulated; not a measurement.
{"formula": "Ta2NbSe6", "space_group": "C2/m", "property": "one free layer's structure and bands, and the energy to peel it off the crystal", "method": {"name": "r²SCAN+rVV10", "program": "dft", "known_error": "In our tests its exfoliation energies lay within the wide scatter of measurements for three crystals and 35% under the one measurement for a fourth, and of gapless layers only graphene has been compared, whose work function it put 0.3 eV too low."}, "notes": ["The layer's values leave out spin–orbit coupling.", "The shortest contact between the crystal's layers is Se–Se.", "The layer was relaxed with about 14 Å of vacuum between its images, keeping its symmetry, and wasn't tested for distortions or unstable vibrations. Its cell is converged to about 0.3% by its stress, with any steps made between relaxations in fixed cells.", "The space group and the ground state are the bulk crystal's, as are the sizes of the errors in the later notes, though their warnings about the method hold for the layer too."], "caution": "Some of these results are doubtful; see the notes after them.", "values": {"exfoliation_energy_meV_per_Å2": 22.7, "exfoliation_energy_meV_per_atom": 80, "exfoliation_energy_from_a_better_stacking_meV_per_Å2": 25.0, "layer_band_gap_eV": 0.0, "layer_states_at_fermi_level_per_eV_per_atom": 0.44, "layer_work_function_eV": 5.16, "layer_magnetic_order": "none", "layer_thickness_between_outermost_nuclei_Å": 3.42, "layer_strain_when_freed_percent": {"least": 0.1, "greatest": 0.2}, "layer_spacing_in_the_crystal_Å": 6.42, "shortest_contact_between_layers_Å": 3.63}, "structure": {"free_layer": {"layer_group_in_its_standard_setting": "c2/m11", "cell": {"a": 3.501, "b": 9.278, "gamma": 100.87}, "columns": ["element", "x", "y", "height_Å"], "atoms": [["Ta", 0.6528, 0.3057, -0.006], ["Ta", 0.3472, 0.6943, 0.006], ["Nb", 0.0, 0.0, 0.0], ["Se", 0.5522, 0.1044, -1.708], ["Se", 0.8885, 0.7771, -1.704], ["Se", 0.2218, 0.4437, -1.46], ["Se", 0.7782, 0.5563, 1.46], ["Se", 0.1115, 0.2229, 1.704], ["Se", 0.4478, 0.8956, 1.708]], "relaxed_in": "r²SCAN+rVV10"}, "bulk_crystal": {"cell": {"a": 16.437, "b": 3.493, "c": 7.544, "beta": 109.61}, "sites": [["Ta", "4i", 0.3479, 0, 0.6934], ["Nb", "2a", 0, 0, 0], ["Se", "4i", 0.1689, 0, 0.0732], ["Se", "4i", 0.1722, 0, 0.5735], ["Se", "4i", 0.4937, 0, 0.2551]], "relaxed_in": "r²SCAN+rVV10", "starting_structure": "a calculated one from the Alexandria database"}}, "ground_state": {"method": "r²SCAN+rVV10", "program": "dft", "energy_above_hull_meV_per_atom": 23, "magnetic_order": "none"}, "notes_on_the_results": {"notes": ["By an estimate from runs of rigid layers, the crystal would gain 2.2 meV/Å² by sliding its layers to another stacking."]}, "run_times": {"this_property": ["r²SCAN+rVV10 single point, 13 runs (9 atoms): from 13 s (96 k-points, cell with vacuum) to 46 s (1,056 k-points) on 16 vCPUs, summing to 6.1 min.", "r²SCAN+rVV10 relaxation in a fixed cell, 4 runs (9 atoms, 96 k-points, cell with vacuum): from 17 s (4 steps) to 27 s (5 steps) on 16 vCPUs (AMD EPYC), summing to 79 s.", "r²SCAN+rVV10 single point with band energies (9 atoms, 96 k-points, bands at 114 k-points, cell with vacuum): 27 s on 16 vCPUs (AMD EPYC).", "Together these used 2.1 vCPU-hours."]}}